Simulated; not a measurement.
{"formula": "GaAlN2", "space_group": "P3m1", "property": "barrier to an ion's migration", "of": {"ion": "Al", "charge": 3, "mechanism": "interstitial", "path": "the easiest"}, "method": {"name": "r²SCAN in a supercell, on paths from nudged elastic bands in the learned potential PET-MAD", "program": "The DFT code, with UPET 0.3.1 and ASE 3.30 for the paths", "known_error": "For insulators' own interstitials we have compared only four barriers with measurements, and plain r²SCAN was 0.2 to 0.4 eV too low for F in three fluorites, and 0.06 for Ag in AgBr; the highest of those barriers is about 1.0 eV."}, "notes": ["The barrier is the least energy, above the lowest form of one isolated interstitial, at which the hops that were found join into an endless path. The energy to make the interstitial, its binding to other defects, and zero-point motion are left out.", "The supercell has 72 atoms and repeats every 9.4 Å, with the crystal's lattice held. The interstitial is made by adding Al³⁺, against a uniform background charge, so no polaron goes with it. A real interstitial may take a lower charge than that.", "The potential's own figures and the hops' lengths come from structures that the learned potential PET-MAD relaxed and DFT didn't. The potential was trained on r²SCAN, and has no notion of charge.", "The limiting hop is that of DFT's path, and needn't be the one that sets the potential's own barrier.", "The search follows a limited number of forms and hops, and can miss a lower path.", "Fixed settings of the search for hops, unless a run says otherwise: BFGS relaxes the defect's forms to 0.015 eV/Å or for 150 steps, whichever comes first. Each hop is first relaxed halfway along, in up to 5 of the roomiest ways past the atoms in between. Only hops that may bear on a barrier, and a few more, get a band, by one of those ways. Another way gets one only if its middle lies below that band's top, so a lower way can be missed. A band starts with 5 to 9 images between its ends, and has springs of 1 eV/Å² and the improved tangent. FIRE moves it to 0.3 eV/Å or for 25 steps, and then, with its top image climbing and looser limits for the others, to 0.04 eV/Å or for 80 steps. A band that passes a resting place is split there. A top image that hasn't settled is then moved on its own, by BFGS. A hop is given up if its ends relax to other places, if over 0.12 eV/Å is left on its top image, or if an atom jumps over 2.2 Å between images. In a larger cell BFGS relaxes each form and saddle to 0.01 eV/Å or for 110 steps, with a saddle kept from moving along its unstable mode, or along its band if none is found. It counts as lost there if its fastest atom's distance to one of its 4 nearest neighbours changes by over 0.3 Å. Any band still running 120 minutes into the search is stopped, and so is any relaxation at 180 minutes.", "Fixed settings of the denser bands in PET-MAD: up to 12 hops that still have no saddle, and may decide the easiest path or the barrier that was asked for, get such bands from two starts, and keep the lower. Those have 7 to 35 images between their ends, whatever number the run has set, and springs of 5 eV/Å². FIRE moves them whole for up to 250 steps, and only then do their top images climb, by BFGS. They are given up 220 minutes into the search, and in this potential the search's other two limits on time are 180 minutes longer than usual.", "Fixed settings of DFT's correction of a hop: it takes up to 10 quasi-Newton steps, which start from the potential's force constants and move no atom over 0.2 Å. They end once the next is predicted to change the energy by under 0.02 eV, or 0.06 after the last that is allowed, and that change is added. A saddle whose first forces reach 0.15 eV/Å (rms) is also tested by a step off it, if any step is left.", "The remaining notes are on the crystal's structure and ground state.", "The gap in r²SCAN is typically 20 to 30% too narrow, by our tests."], "values": {"barrier_eV": 1.21, "path_crosses_the_crystal": "in the ab plane", "hops_calculated_in_DFT": [{"between": "form A and form A", "length_Å": 3.14, "direction": "along a", "saddle_above_the_lowest_form_eV": 1.21}, {"between": "form B and form B", "length_Å": 3.14, "direction": "along a", "saddle_above_the_lowest_form_eV": 1.45}, {"between": "form A and form B", "atoms_move_by_Å": [2.36, 2.11], "saddle_above_the_lowest_form_eV": 1.5}], "energy_above_the_lowest_form_eV": {"form A": 0.0, "form B": 0.28}, "neighbours_of_the_moving_ion": {"at_the_limiting_saddle": "3 N at 1.77 to 1.81 Å and 1 Ga at 2.32 Å", "nearest_other_atom_there": "Al at 2.39 Å", "nearest_N_there_had_they_not_moved": "1.67 to 1.85 Å"}, "by_the_learned_potential_alone": {"barrier_without_size_correction_eV": 1.43, "energies_along_the_limiting_hop_without_size_correction_eV": [0.0, 0.76, 1.55, 0.75, 0.32, 0.75, 1.56, 0.77, 0.0], "limiting_hop_bows_by_Å": 0.9}}, "structure": {"cell": {"a": 3.143, "c": 5.093}, "sites": [["Ga", "1a", 0, 0, 0], ["Al", "1b", "1/3", "2/3", 0.498], ["N", "1a", 0, 0, 0.3851], ["N", "1b", "1/3", "2/3", 0.8698]], "relaxed_in": "r²SCAN", "starting_structure": "a calculated one from the Materials Project"}, "ground_state": {"method": "r²SCAN", "program": "dft", "energy_above_hull_meV_per_atom": 8, "magnetic_order": "none"}, "notes_on_the_results": {"notes": ["As the potential relaxes it in this supercell, without DFT, the interstitial can rest in several forms. Form A is at (0.67, 0.33, 0.71), with 3 N at 1.88 Å, 3 more N at 2.36 Å, 3 Ga at 2.53 Å and 3 Al at 2.36 Å. Form B, which is 0.23 eV higher, is at (0.67, 0.33, 0.20), with 3 N at 1.92 Å, 3 more N at 2.41 Å, 3 Ga at 2.37 Å and 3 Al at 2.54 Å.", "The barrier isn't corrected for the strain between the defect and its periodic copies, which is often worth 0.1 eV. The potential's correction, from a cell of 216 atoms (13.9 Å), wasn't applied, since its energies shift there against each other by up to 0.64 eV, which is more than strain would explain, so the cell's size may matter more than usual. The potential's own barrier is about the same in both cells, at 1.43 and 1.39 eV. By a sum over point charges, the charge's interaction with its copies makes the barrier too high by about 0.5 eV divided by the static permittivity, which wasn't calculated.", "In the potential, and before any correction for the cell's size, the limiting hop has a resting place on the way, 1.24 eV below the saddle.", "On the potential's interstitial and saddle, r²SCAN found forces of 0.14 eV/Å (rms). Relaxing them in r²SCAN moved atoms by up to 0.62 Å. That took 1 step for the interstitial and 5 steps for the saddle.", "Of 9 candidate hops, the potential has a finished band for each. With no correction for the cell's size, it has the limiting hop's top at 1.56 eV. The lowest hops that this calculation left to the potential are one from form A to form B, in which 2 atoms move together, by 2.36 and 2.11 Å, with its top at 1.49 eV; one from form A to form A, in which 2 atoms move together, by 2.11 and 2.11 Å, at 1.89 eV; one from form A to form B, of 2.50 Å along c, at 1.98 eV.", "Joining hops into one network in all three directions takes 1.77 eV with a size correction, by a calculation that rests partly on structures which only the potential relaxed.", "In the supercell the potential has 1.89 eV for the saddle that limits its own easiest path, and on the same structures, with no atom moved, a second potential, PET-OMat, has 1.72 eV."]}, "run_times": {"this_property": ["The learned potential PET-MAD, relaxations and nudged elastic bands for an interstitial's hops, then single points of the smaller cell in PET-OMat (73 atoms, at least 9 paths, minima and saddles relaxed again with 217 atoms): 22 min on 16 vCPUs (Intel Xeon).", "The learned potential PET-MAD, finite-difference Hessian to precondition DFT's steps, 5 runs (73 atoms): 58 s to 1.9 min each on 4 vCPUs (AMD EPYC), summing to 7.5 min.", "r²SCAN single point, 3 runs (73 atoms, 1 k-point, charged cell): 16 to 18 s each on 4 vCPUs (AMD EPYC), summing to 52 s.", "r²SCAN single point, 12 runs (73 atoms, 1 k-point, charged cell): 13 to 20 s each on 4 vCPUs (AMD EPYC), summing to 3.1 min.", "Together these used 6.5 vCPU-hours."]}}